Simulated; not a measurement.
{"formula": "Na2Li2MoO4", "space_group": "P-1", "property": "magnetic ground state among collinear orders", "method": {"name": "r²SCAN+U (U = 2.7 eV on Mo)", "program": "dft", "known_error": "On oxides and halides with a U in our tests, it told rightly whether a magnet has a net moment or is an antiferromagnet in 158 of 184, missed measured ordered moments by 0.3 μB on average, and gave an order to 10 of 11 that really have none. Its competing phases and elements may have used any of our builds. Put on one zero, their energies agreed within 0.13 meV per atom in nine of ten, but about one magnetic run in fifty ended in another state."}, "notes": ["The moments are spins alone, and a site's is that within a sphere whose radius is about 0.4 of its atom's shortest bond. That holds only a third to three quarters of a 4d or 5d ion's spin.", "The crystal's structure is within 0.1 Å of space group C2/m.", "The gap in r²SCAN+U may be too narrow, but a U on Mo or W can also open a gap in a crystal that is really a metal.", "With a U, an order of the d orbitals can distort a crystal far more than it really does."], "caution": "Some of these results are doubtful; see the notes after them.", "values": {"magnetic_order": "antiferromagnetic", "kind_of_order_is_decided_in_this_method": true, "net_moment_μB_per_formula_unit": 0.0, "site_moments_μB": {"Mo": [1.1, -1.1]}, "list_of_orders": [{"order": "spins opposed in half of the Mo–Mo pairs at 3.19 Å, half at 5.59 Å, all at 5.62 Å, half at 6.25 Å and none at 6.28 Å", "energy_meV_per_magnetic_atom": -2.8}, {"order": "spins opposed in half of the Mo–Mo pairs at 3.19 Å, none at 5.59 Å, half at 5.62 Å, half at 6.25 Å and none at 6.28 Å", "energy_meV_per_magnetic_atom": -2.8}, {"order": "spins opposed in half of the Mo–Mo pairs at 3.19 Å, half at 5.59 Å, all at 5.62 Å, none at 6.25 Å and half at 6.28 Å", "energy_meV_per_magnetic_atom": -2.7}, {"order": "spins opposed in half of the Mo–Mo pairs at 3.19 Å, none at 5.59 Å, half at 5.62 Å, none at 6.25 Å and half at 6.28 Å", "energy_meV_per_magnetic_atom": -2.7}, {"order": "the ground state's order (spins opposed in all of the Mo–Mo pairs at 3.19 Å, none at 5.59 Å, all at 5.62 Å, all at 6.25 Å and none at 6.28 Å)", "energy_meV_per_magnetic_atom": -2.3}, {"order": "parallel spins", "energy_meV_per_magnetic_atom": 0}]}, "structure": {"cell": {"a": 3.155, "b": 5.622, "c": 6.254, "alpha": 92.16, "beta": 104.07, "gamma": 105.69}, "sites": [["Na", "2i", 0.3949, 0.5624, 0.2131], ["Li", "2i", 0.2747, 0.9283, 0.6194], ["Mo", "1a", 0, 0, 0], ["O", "2i", 0.0903, 0.8747, 0.3007], ["O", "2i", 0.3073, 0.76, 0.8852]], "relaxed_in": "r²SCAN+U (U = 2.7 eV on Mo)", "starting_structure": "a calculated one from the Alexandria database"}, "ground_state": {"method": "r²SCAN+U", "program": "dft", "energy_above_hull_meV_per_atom": 16}, "notes_on_the_results": {"notes": ["By their coarse meshes of k-points, the list's energies can be several meV off.", "The crystal's relaxation began in space group C2/m with 9 atoms in the primitive cell, and didn't keep that symmetry.", "Spins are opposed in all of the Mo–Mo pairs at 3.15 Å. The spins form alternating (1 0 −1) layers, 3.0 Å apart.", "This is the lowest state found from 13 collinear starts. The list's distances and energies, per Mo, are from rougher runs with fewer k-points, on the structure relaxed from parallel spins. With the two compared states relaxed and with the full k-points, this state lies 13.3 meV per Mo below parallel spins. The order that is lowest in the list ends 1.9 meV per Mo above this one. The list leaves out further states, from −2.0 up.", "This order ends lower than in the list, after a relaxation that strains the crystal by up to 1.2%.", "The electrons with a U may settle in several states, and this is the lowest that a search found in this cell. The orbitals with a U have less symmetry than the starting structure, and the atoms were free to follow. A run that starts from free atoms' orbitals, with high parallel spins, ends instead in another insulating state. Before DFT's relaxation, which may have begun from a structure that a learned potential had relaxed, that lies 6 meV per atom above the lowest state that a search of the orbitals finds.", "A U works against bonds between atoms of Mo or W, and favours moments in their place. In our tests the U stretched the Mo–Mo pairs of four halides 0.6 to 0.7 Å beyond their measured lengths, which r²SCAN alone missed by 0.2 to 0.3. It stretched two other crystals' by 0.2, and left several as they were. In this crystal, atoms of Mo or W have moments, and their polyhedra share edges or faces. Not all such neighbours really bond. But if these do, their moments, their couplings and the gap may be false, and a form with shorter bonds may be more stable. An oxide may also seem much more stable than it is: of 36 with such moments, the U lowered the energy above the hull in 28, and by over 100 meV per atom in 11."]}}